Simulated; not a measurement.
{"formula": "Rb2KOBr", "space_group": "P4/mmm", "property": "spin–orbit splittings at the band edges", "method": {"name": "r²SCAN with spin–orbit coupling", "program": "dft", "known_error": "In our tests on 11 semiconductors with no atom heavier than tellurium, r²SCAN's split-off energies were typically 5% under the measured ones (in Carrier and Wei, arXiv:cond-mat/0403409), while its gaps are usually too narrow, and its spin splittings have had only one test against measurement (Sakano et al., arXiv:1205.3005)."}, "notes": ["The bands, and so the gap, were made self-consistent with spin–orbit coupling, with no atom moved.", "The crystal has an inversion, which with time reversal keeps every level twofold, so no band's spins are split."], "caution": "The crystal's structure or ground state is in some doubt; see the notes after the results.", "structure": {"cell": {"a": 5.447, "c": 5.132}, "sites": [["Rb", "2e", 0, 0.5, 0.5], ["K", "1a", 0, 0, 0], ["O", "1b", 0, 0, 0.5], ["Br", "1c", 0.5, 0.5, 0]], "relaxed_in": "r²SCAN+rVV10", "starting_structure": "a calculated one, made by putting other elements into a structure from the Materials Project or the Crystallography Open Database and relaxing it with the learned potential PET-OMat"}, "values": {"r²SCAN_gap_without_the_coupling_eV": 0.98, "r²SCAN_gap_with_the_coupling_eV": 0.98, "valence_top_at": "Γ", "conduction_bottom_at": "Γ", "valence_spin_splitting_meV": 0, "valence_spin_splitting_coefficient_α_eV_Å": 0, "conduction_spin_splitting_meV": 0, "conduction_spin_splitting_coefficient_α_eV_Å": 0}, "ground_state": {"method": "r²SCAN+rVV10", "program": "dft", "energy_above_hull_meV_per_atom": 30, "magnetic_order": "none"}, "notes_on_the_results": {"notes": ["Without the coupling, the valence edge at Γ has three levels within 134 meV. With it, the second pair of levels there lies 2.7 meV lower than the first, and the third 135 meV lower. The closest fit to one threefold level has a split-off energy of 4.0 meV. That doesn't count as a value, since unrelated levels can fit so small an energy by chance.", "Without the coupling, the conduction edge isn't a threefold level that lies clear of the other bands, so it gets no split-off energy.", "The remaining notes are on the crystal's structure and ground state.", "The crystal's relaxation began in space group Amm2 with 5 atoms in the primitive cell, and ended within 0.03 Å of the higher symmetry of space group P4/mmm.", "At its size, the gap in r²SCAN+rVV10 is typically 20 to 40% too narrow, by our tests, and can be under half the real one."]}, "run_times": {"this_property": ["r²SCAN single point, 2 runs (5 atoms): 7 s (54 k-points) and 11 s (250 k-points) on 4 vCPUs (Intel Xeon).", "r²SCAN single point with band energies, 2 runs (5 atoms, 144 k-points): 14 s (bands at 5 k-points) and 21 s (bands at 140 k-points) on 4 vCPUs (Intel Xeon).", "r²SCAN+SOC single point with band energies (5 atoms, 96 k-points, with a search for the band edges over many further k-points): 9 s on 16 vCPUs (Intel Xeon).", "Together these used 5.9 vCPU-minutes."]}}